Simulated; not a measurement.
{"formula": "Ba3Fe2Ge4O14", "space_group": "C2", "property": "surface energy and band edges", "of": {"face": "(0 2 1)", "terminations": ["half a plane of O, with O at 0.46 Å beneath it as cut", "O, with half a plane of O at 0.23 Å and Ge2O2 at 0.98 Å beneath it as cut"]}, "method": {"name": "r²SCAN+U (U = 2.5 eV on Fe) on a slab", "program": "dft"}, "notes": ["The cut isn't flat, but goes round some atoms.", "The slab's two sides differ, so its energy and stress are their means, and any pair of numbers is in the order of the terminations.", "With a U, the d or f electrons at a face may have several states, and no other was sought.", "The slab is bare and stoichiometric. A learned potential (PET-OMat) chose its cut and starting positions, from which r²SCAN+U relaxed it, with its middle held.", "The remaining notes are on the crystal's structure and ground state.", "In our tests on oxides, the gap in r²SCAN with a U missed measured ones by 0.5 eV on average, and was about as often too wide as too narrow.", "r²SCAN+U can choose the wrong magnetic order, or give one to a crystal that really has none."], "caution": "Some of these results are doubtful; see the notes after them.", "structure": {"cell": {"a": 14.935, "b": 8.477, "c": 5.266, "beta": 90.91}, "sites": [["Ba", "2a", 0, 0, 0], ["Ba", "4c", 0.2066, 0.6417, 0.9925], ["Fe", "2a", 0, 0.4354, 0], ["Fe", "2b", 0, 0.6655, 0.5], ["Ge", "4c", 0.1238, 0.3109, 0.4878], ["Ge", "4c", 0.168, 0.9341, 0.5091], ["O", "4c", 0.055, 0.259, 0.2347], ["O", "4c", 0.0588, 0.5869, 0.2225], ["O", "4c", 0.0866, 0.8173, 0.6517], ["O", "4c", 0.1047, 0.438, 0.737], ["O", "4c", 0.1547, 0.1263, 0.6435], ["O", "4c", 0.1701, 0.9327, 0.1854], ["O", "4c", 0.2286, 0.3714, 0.345]], "relaxed_in": "r²SCAN+U (U = 2.5 eV on Fe)", "starting_structure": "a calculated one from the Materials Project", "slab": {"atoms": 138, "thickness_A": 19.8, "surface_cell": {"a": 10.01, "b": 10.13, "gamma": 84.3}}}, "values": {"mean_surface_energy_J_per_m2": null, "ionisation_energy_eV": null, "electron_affinity_eV": null}, "ground_state": {"method": "r²SCAN+U", "program": "dft", "energy_above_hull_meV_per_atom": 4, "magnetic_order": "ferrimagnetic"}, "notes_on_the_results": {"notes": ["More than 3.5 Å below the face, neighbouring atoms move 0.6 Å against each other as the slab relaxes, so it may no longer be a piece of this crystal. So its figures are unreliable, and none is given as a value.", "The cut breaks 7.9 Ba–O (2.64 to 2.96 Å), 3.0 Ge–O (1.73 to 1.82 Å) and 2.0 Fe–O (1.84 to 2.10 Å) bonds per nm², for the two new faces together."], "on_the_method": {"known_error": "None applies, since it gives no value."}}, "run_times": {"this_property": ["The learned potential PET-OMat, first guess at the structure, which DFT may not use (23 atoms): 17 s on 4 vCPUs (AMD EPYC).", "The learned potential PET-OMat, screening and relaxations of candidate slabs, 6 runs: from 2.2 min (at most 96 atoms, 1 face) to 10 min (at most 96 atoms, 12 faces) on 16 vCPUs (AMD EPYC), summing to 27 min.", "r²SCAN+U single point, 21 runs (spin-polarised): from 14 s (23 atoms, 36 k-points) to 12 min (69 atoms, 77 k-points, cell with vacuum) on 16 vCPUs (AMD EPYC), summing to 68 min.", "r²SCAN+U single point, 3 runs (spin-polarised, cell with vacuum): from 17 min (115 atoms, 42 k-points) to 29 min (138 atoms, 36 k-points) on 32 vCPUs (AMD EPYC), summing to 65 min.", "r²SCAN+U single point (23 atoms, 32 k-points, spin-polarised): 46 s on 4 vCPUs (AMD EPYC).", "r²SCAN+U relaxation in a fixed cell, 6 runs (spin-polarised, cell with vacuum): from 69 s (46 atoms, 8 k-points, 7 steps) to 5.2 min (138 atoms, 4 k-points, 7 steps) on 16 vCPUs (AMD EPYC), summing to 20 min.", "r²SCAN+U single point with band energies, 3 runs (spin-polarised, cell with vacuum): from 2.2 min (69 atoms, 12 k-points, bands at 22 k-points) to 12 min (138 atoms, 8 k-points, bands at 22 k-points) on 16 vCPUs (AMD EPYC), summing to 22 min.", "r²SCAN+U single point with band energies (23 atoms, 30 k-points, bands at 1 k-point, spin-polarised): 38 s on 4 vCPUs (AMD EPYC).", "HSE06 single point with band energies (23 atoms, 30 k-points, bands at 1 k-point, spin-polarised): 72 s on 16 vCPUs (AMD EPYC).", "HSE06 single point (92 atoms, 3 k-points, spin-polarised, cell with vacuum): 6.9 min on 16 vCPUs (AMD EPYC).", "Together these used 73 vCPU-hours.", "These runs were for 6 cuts of its faces together."]}}